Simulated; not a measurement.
{"formula": "Mg2Mo3O8", "space_group": "P6_3mc", "property": "a calculation that gave no result", "of": {"calculation": "a search for hops corrected by DFT", "settings": {"ion": "O", "by": "interstitial", "directions": 1}}, "method": {"name": "a search for hops corrected by DFT, for the crystal as relaxed in r²SCAN+U (U = 2.7 eV on Mo)", "program": "UPET 0.3.1, and the DFT code"}, "notes": ["The remaining notes are on the crystal's structure and ground state.", "A real form can lie above another if it is made at high pressure or temperature. DFT can also misrank two forms, as r²SCAN puts rutile above anatase, and hcp Co above bcc.", "A U works against bonds between atoms of Mo or W, and favours moments in their place. There are such bonds in this crystal, whose energy above the hull may therefore be much too high, unless the competing phases have them too.", "In our tests on oxides, the gap in r²SCAN with a U missed measured ones by 0.5 eV on average, and was about as often too wide as too narrow."], "caution": "The crystal's structure or ground state is in some doubt; see the notes after the results.", "structure": {"cell": {"a": 5.762, "c": 10.334}, "sites": [["Mg", "2b", "1/3", "2/3", 0], ["Mg", "2b", "1/3", "2/3", 0.393], ["Mo", "6c", 0.1824, 0.8176, 0.6791], ["O", "2a", 0, 0, 0.0829], ["O", "2b", "1/3", "2/3", 0.8172], ["O", "6c", 0.1691, 0.8309, 0.2714], ["O", "6c", 0.4833, 0.5167, 0.5482]], "relaxed_in": "r²SCAN+U (U = 2.7 eV on Mo)", "starting_structure": "a calculated one from the Materials Project"}, "ground_state": {"method": "r²SCAN+U", "program": "dft", "energy_above_hull_meV_per_atom": 126, "magnetic_order": "none"}, "notes_on_the_results": {"notes": ["No barrier is given for interstitial O, since DFT didn't settle the saddle in 10 steps from the learned potential's structure. The search ran in the learned potential PET-OMat, in a supercell of 78 atoms that repeats every 10.0 Å, with the crystal's lattice held. The interstitial is made by adding O²⁻, against a uniform background charge. In PET-OMat the perfect supercell is slightly unstable: relaxed from small random shifts, its atoms end up to 0.18 Å from their sites, and its energy falls by 4.2 meV per atom, or 0.32 eV in all. The hops are those of the distorted supercell, with one of each kind standing for the rest. As the potential relaxes it in this supercell, without DFT, the interstitial can rest in several forms. The lowest turned up only along one of the paths, and is a pair of O atoms 2.32 Å apart that share one O3 site. Form A, which is 0.10 eV higher, is a pair of O atoms 2.32 Å apart that share one O3 site. Form B, which is 0.73 eV higher, is at (0.17, 0.59, 0.20), with 2 Mo at 2.02 Å, 2 Mg at 2.10 to 2.14 Å and 4 O at 2.20 to 2.52 Å. In r²SCAN+U, form A is the lowest, and the form that turned up along a path is 0.01 eV higher. Energies are counted from the interstitial's lowest form, and the potential's values, in the same supercell, are in brackets. Those values, all of the potential's other figures below and the lengths of the hops come from structures that the potential relaxed and DFT didn't. The potential's figures are counted from its own lowest form, which it puts 0.10 eV below the one that is lowest in r²SCAN+U. The interstitial's hop calculated in r²SCAN+U is one from form A to form A, in which 4 atoms move, but not in step, by 2.45, 2.38, 1.62 and 0.76 Å, with its saddle at 3.35 eV (0.78). DFT's steps broke off before they had settled the saddle at 3.35 eV, so that energy is only the last step's, and is no result. The potential's own energies, on structures that it relaxed and DFT didn't, give 0.78 eV in this supercell. Taken as they stand, DFT's give a path along a, or along a like direction in a separate row at 3.35 eV. That figure comes from a run that broke down, so it is no result. DFT starts each form from the potential's structure, and can relax it into another, so two forms with one energy in DFT may have become the same. Within one search, any second potential only recalculates the energies, with no atom moved, and its figures aren't given here.", "The remaining notes are on the crystal's structure and ground state.", "Another structure of this formula, one from our own calculations in space group P6_3mc too but with its atoms arranged differently, lies 58 meV per atom below the crystal."]}, "run_times": {"this_calculation": ["The learned potential PET-MAD, relaxations and nudged elastic bands for an interstitial's hops, then single points of the smaller cell in PET-OMat (79 atoms, at least 18 paths, minima and saddles relaxed again with 235 atoms): 4.5 h on 16 vCPUs (AMD EPYC).", "The learned potential PET-OMat, relaxations and nudged elastic bands for an interstitial's hops, then single points of the smaller cell in PET-MAD (79 atoms, at least 10 paths, minima and saddles relaxed again with 235 atoms): 3.9 h on 16 vCPUs (Intel Xeon).", "The learned potential PET-OMat, finite-difference Hessian to precondition DFT's steps, 3 runs (79 atoms): 49 to 78 s each on 4 vCPUs, summing to 3.4 min.", "r²SCAN+U single point, 31 runs (79 atoms, 1 k-point, charged cell): 18 to 43 s each on 4 vCPUs (AMD EPYC), summing to 12 min.", "Together these used 134 vCPU-hours."]}}